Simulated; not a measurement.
{"material": "amorphous B₅₅H₂₉C₈Si₈ at 1.583 g/cm³", "family": "covalent amorphous films", "design": {"base": "B", "second": "C", "second_percent": 8, "third": "H", "third_percent": 29, "fourth": "Si", "fourth_percent": 8, "packing": 73}, "nominal_atomic_percent": {"B": 55.0, "C": 8.0, "H": 29.0, "Si": 8.0}, "method": "Learned potentials (NEPs) cooled 6 melts of about 125 atoms (starting temperature 2100 to 3200 K) at 4.6 to 22 K/ps, at the design's density. Of several coolings of each, the amorphous one of lowest energy was annealed by the learned potential PET-MAD. The amorphous ones were 6 from NEP89. r²SCAN+rVV10 then relaxed each glass's atoms at 0 K. Springs hindered gas molecules from forming while it was hot, and where there is Si they also hinder any O from bonding to C or H. The density is an input. So fast a quench leaves far more dangling bonds than a real film has, and the composition may really crystallise or unmix. VASP then calculated the cells in r²SCAN+rVV10 at one k-point, without spin. A cell counts as relaxed if no force is over 0.15 eV/Å. A learned potential proposes how the ions follow a strain or a field, and directions in which it slides are pinned. That can leave one cell's modulus a fifth too high. The moduli are Voigt's averages, an upper bound. Neighbours are counted within 0.4 Å of the sum of their covalent radii but not across four-membered rings, and their means are over the atoms other than hydrogen. The mean bond length averages each kind of bond's median, and leaves out bonds to hydrogen. The formation energy is from the elements' crystals and molecules, whose runs had their own cutoff and k-meshes, with no correction. The electrons' responses are plain r²SCAN's. The spectrum is of independent electrons on a finer mesh, with the empty bands raised by HSE06's shift. The index is at 633 nm, from ε∞ in a finite field, with that spectrum's dispersion. A defect's absorption can pull a cell's index below √ε∞.", "check_against_measurements": {"summary": "Against measurements on deposited films, at their measured densities, this method's mean error, and its root-mean-square error in a change, were: Young's modulus 15% high and 31% (9 cases, and 4 with no value); index 31% high and 76% (10 cases, and 7 with no value); dielectric constant κ 4% low and 23% (13 cases, and 1 with no value). Over amorphous materials of all sorts, they were 1% high and 2% for 50 bond lengths, and 1% high and 13% for 53 coordination numbers. The index did no better than predicting no change. No formation energy or thermal conductivity was compared.", "properties": {"Young's modulus": {"bar": "missed, with an error in a change of 31%, against a bar of 22% and 143% for predicting no change", "least_change_taken_as_resolved": "37%"}, "dielectric constant κ": {"bar": "missed, with an error in a change of 23%, against a bar of 15% and 40% for predicting no change", "least_change_taken_as_resolved": "27%"}, "mean bond length": {"bar": "missed, with an error in a change of 2.7% among films, against a bar of 2% and 22% for predicting no change", "least_change_taken_as_resolved": "4%"}, "mean coordination number": {"bar": "missed, with an error in a change of 13% (15% among films), against a bar of 10% and 69% for predicting no change", "least_change_taken_as_resolved": "17%"}}, "failed": {"refractive index": "an error in a change of 76%, against a bar of 3.5% and 18% for predicting no change"}}, "caution": "Some of these results are doubtful; see the notes after them.", "density_g_per_cm3": {"mean": 1.583, "standard_error": 0.0, "cells": 6}, "youngs_modulus_gpa": {"mean": 84.628, "standard_error": 6.546, "cells": 5}, "mean_coordination": {"mean": 5.335, "standard_error": 0.047, "cells": 6}, "mean_bond_length_angstrom": {"mean": 1.813, "standard_error": 0.004, "cells": 6}, "formation_energy_ev_per_atom": {"mean": 0.098, "standard_error": 0.007, "cells": 6}, "pressure_gpa": {"mean": -1.517, "standard_error": 0.659, "cells": 6}, "reuss_lower_bound_on_youngs_modulus_gpa": 66.418, "neighbours": {"B": {"B": {"number": 4.803, "median_distance_angstrom": 1.79}, "C": {"number": 0.255, "median_distance_angstrom": 1.599}, "H": {"number": 0.309, "median_distance_angstrom": 1.192}, "Si": {"number": 0.384, "median_distance_angstrom": 2.032}}, "C": {"B": {"number": 1.75, "median_distance_angstrom": 1.599}, "C": {"number": 0.267, "median_distance_angstrom": 1.487}, "H": {"number": 1.45, "median_distance_angstrom": 1.093}, "Si": {"number": 0.433, "median_distance_angstrom": 1.89}}, "H": {"B": {"number": 0.585, "median_distance_angstrom": 1.192}, "C": {"number": 0.401, "median_distance_angstrom": 1.093}, "Si": {"number": 0.06, "median_distance_angstrom": 1.623}}, "Si": {"B": {"number": 2.633, "median_distance_angstrom": 2.032}, "C": {"number": 0.433, "median_distance_angstrom": 1.89}, "H": {"number": 0.217, "median_distance_angstrom": 1.623}, "Si": {"number": 0.633, "median_distance_angstrom": 2.39}}}, "notes_on_the_results": {"known_limit": "A later test found that the cells of amorphous B₅₅H₂₉C₈Si₈ at 1.583 g/cm³ (a packing of 73) have partly unmixed. On average, H is 51% of the atoms in a cell's richer half and 11% in the other, where a random mix would give about 36% and 22%. The means over the cells may therefore depend on their size, and needn't be a uniform film's. ", "remarks": ["Cell 1 gave no response to a field. Its ε∞ was very uneven or far too large, as a level in the gap can make it, and is left out.", "Cell 2 gave no response to a field. Its ε∞ was very uneven or far too large, as a level in the gap can make it, and is left out.", "Cell 3 gave no response to a field. Its ε∞ was very uneven or far too large, as a level in the gap can make it, and is left out.", "Cell 4 gave no response to a field. Its ε∞ was very uneven or far too large, as a level in the gap can make it, and is left out.", "Cell 5 gave no elastic constants. The learned potential, which proposes the ions' moves, kept sliding into other minima.", "The cells together hold free molecules, which a real film might lose: 8 CH4.", "HSE06's highest filled and lowest empty levels at Γ, which may be a defect's, lie 0.95, 1.22, 1.43, 0.80 eV apart in the cells. It puts the six levels on each side of the gap 0.55 eV further apart, on average, than r²SCAN does."]}, "run_times": ["melt and quenches on learned NEPs in LAMMPS, and an anneal on PET-MAD-S 1.6, 6 runs (124 to 128 atoms): 5,972 to 10,881 s each on 4 vCPUs (AMD EPYC).", "r²SCAN+rVV10 relaxation in VASP, 6 runs (124 to 128 atoms): 672 to 1,252 s each on 16 vCPUs (AMD EPYC).", "r²SCAN response to a field in VASP, 4 runs (124 to 128 atoms): 1,048 to 1,796 s each on 16 vCPUs (AMD EPYC).", "r²SCAN+rVV10 force constants in VASP, 4 runs (124 to 128 atoms): 507 to 920 s each on 16 vCPUs (AMD EPYC, Intel Xeon).", "r²SCAN+rVV10 elastic constants in VASP, 5 runs (124 to 128 atoms): 1,215 to 2,765 s each on 16 vCPUs (AMD EPYC).", "HSE06 levels in VASP, 4 runs (124 to 128 atoms): 79 to 291 s each on 16 vCPUs (AMD EPYC, Intel Xeon).", "r²SCAN optical spectrum in VASP, 4 runs (124 to 128 atoms): 340 to 555 s each on 16 vCPUs (AMD EPYC).", "r²SCAN+rVV10 elastic constants in VASP, with no result: 505 s on 16 vCPUs (AMD EPYC)."]}